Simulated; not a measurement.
{"formula": "Ca2AuP", "space_group": "Amm2", "property": "electric field gradients and quadrupole couplings", "method": {"name": "r²SCAN", "program": "dft", "known_error": "These runs use's own PAW data, which differ from the ground state's."}, "notes": ["The gradients are for atoms at rest. Vzz is the tensor's principal value of largest size. A coupling is the size of eQVzz/h, for the isotope's tabulated quadrupole moment Q (Stone, IAEA, INDC(NDS)-0833, 2021). A site's number counts its element's sites in the structure's order.", "Spin–orbit coupling is left out, which can move the gradients at and beside Au. In our tests it moved some heavy elements' by next to nothing, and Bi's in Bi₂Se₃ by over half."], "caution": "Some of these results are doubtful; see the notes after them.", "values": {"sites": {"Ca1": {"Vzz_1e21_V_per_m2": 1.09, "asymmetry": 0.06, "isotope": "43Ca", "quadrupole_coupling_size_MHz": 1.08, "highest_NQR_line_MHz": 0.231}, "Ca2": {"Vzz_1e21_V_per_m2": 0.85, "asymmetry": 0.24, "isotope": "43Ca", "quadrupole_coupling_size_MHz": 0.841, "highest_NQR_line_MHz": 0.179}, "Au": {"Vzz_1e21_V_per_m2": 45.7, "asymmetry": 0.22, "Vzz_axis": "along b", "isotope": "197Au", "quadrupole_coupling_size_MHz": 604, "highest_NQR_line_MHz": 305}, "P": {"Vzz_1e21_V_per_m2": -4.45, "asymmetry": 0.15}}}, "structure": {"cell": {"a": 4.292, "b": 4.029, "c": 10.907}, "sites": [["Ca", "2a", 0, 0, 0], ["Ca", "2b", 0.5, 0, 0.278], ["Au", "2a", 0, 0, 0.7185], ["P", "2b", 0.5, 0, 0.5548]], "relaxed_in": "r²SCAN", "starting_structure": "a calculated one from the Alexandria database"}, "ground_state": {"method": "r²SCAN", "program": "dft", "energy_above_hull_meV_per_atom": 69, "magnetic_order": "none"}, "notes_on_the_results": {"notes": ["By Löwdin's projections in the DFT code, Au's d orbitals hold 9.67 electrons, and dxy + dx²−y² − (dxz + dyz)/2 − dz² is −0.01, with z along the axis of Vzz. These counts move charge from anions to cations, so they compare only between sites with like neighbours, and to about 0.03 electron. A positive imbalance makes Vzz more positive, but uneven p orbitals, which aren't counted, often outweigh it.", "The gradient at Au is less sure than the known error says. Those of linear gold(I) were 11 to 38% too small, and those of square-planar gold(III) up to 1.9 mm/s off, most of all where the measured one is near zero.", "At Ca1, Ca2 and P, a coarser mesh of k-points may change the gradient by up to a quarter, or by 0.04 × 10²¹ V/m² where it is small.", "The remaining notes are on the crystal's structure and ground state.", "Another structure of this formula, one from Alexandria in space group P2_1/m, lies 47 meV per atom below the crystal.", "The ground state's bands, in r²SCAN, touch or overlap only slightly, and that functional can close a real gap."]}, "run_times": {"this_property": ["r²SCAN single point with electric field gradients (4 atoms, 11,172 k-points): 4.0 min on 4 vCPUs (Intel Xeon).", "r²SCAN single point with electric field gradients on a coarser k-mesh as a check (4 atoms, 4,200 k-points): 2.4 min on 4 vCPUs (Intel Xeon).", "r²SCAN single point (4 atoms, 2,160 k-points): 54 s on 4 vCPUs (Intel Xeon).", "Together these used 29 vCPU-minutes."]}}